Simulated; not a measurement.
{"formula": "CaFeF5", "space_group": "P2_1/c", "property": "relaxed structure and formation energy", "method": {"name": "r²SCAN+U (U = 2.5 eV on Fe)", "program": "dft", "known_error": "On oxides and halides with a U in our tests, it missed measured formation enthalpies by 0.03 eV per atom and volumes by 1% on average. Its competing phases and elements may have used any of our builds. Put on one zero, their energies agreed within 0.13 meV per atom in nine of ten, but about one magnetic run in fifty ended in another state."}, "notes": ["A learned potential took the relaxation's first steps, and DFT finished it. No distortion of lower symmetry was looked for, except any that an order of spins or orbitals brings, so the crystal may be unstable against one.", "The hull is built from a list of measured and predicted phases of these elements, in the same method. Most of those were relaxed by a learned potential and then loosely by DFT, which in a few left the potential's cell as it was.", "The energies of the metals with a U, and of O₂, F₂ and Cl₂, each have a shift that is fitted to measured formation enthalpies.", "In our tests on fluorides of Cr and Co, the method favoured the metal's higher valence by about 0.2 eV per metal atom, which bears on the energy above the hull.", "A label such as F1 counts that element's sites, in the structure's order.", "The formation energy is relative to fcc Ca, Fe's fitted energy and F₂'s fitted energy.", "In our tests on five chlorides and bromides, the gap in r²SCAN with a U was up to 1.5 eV too narrow. We have tested no fluoride, whose gap may be several eV too narrow.", "r²SCAN+U can choose the wrong magnetic order, or give one to a crystal that really has none."], "structure": {"cell": {"a": 5.494, "b": 10.118, "c": 7.601, "beta": 109.79}, "sites": [["Ca", "4e", 0.0308, 0.02, 0.2549], ["Fe", "4e", 0.3934, 0.2457, 0.6], ["F", "4e", 0.104, 0.1196, 0.5551], ["F", "4e", 0.1434, 0.1117, 0.0037], ["F", "4e", 0.3254, 0.64, 0.3615], ["F", "4e", 0.3467, 0.2023, 0.3371], ["F", "4e", 0.3867, 0.6004, 0.8089]], "relaxed_in": "r²SCAN+U (U = 2.5 eV on Fe)", "before_relaxation": {"source": "a measured one from the Crystallography Open Database", "space_group": "P2_1/c", "cell": {"a": 5.492, "b": 10.076, "c": 7.599, "beta": 110.02}, "sites": [["Ca", "4e", 0.0269, 0.0178, 0.254], ["Fe", "4e", 0.3969, 0.2464, 0.6004], ["F", "4e", 0.1136, 0.1184, 0.5552], ["F", "4e", 0.1452, 0.1126, 0.0076], ["F", "4e", 0.3278, 0.6368, 0.3587], ["F", "4e", 0.3501, 0.2065, 0.3379], ["F", "4e", 0.3786, 0.6036, 0.8122]]}}, "values": {"formation_energy_eV_per_atom": -3.318, "energy_above_hull_meV_per_atom": 15, "band_gap_eV": 3.75, "gap_is_direct": false, "least_direct_gap_eV": 3.76, "density_g_per_cm3": 3.19, "volume_Å3_per_atom": 14.2, "magnetic_order": "antiferromagnetic", "kind_of_order_is_decided_in_this_method": true, "net_moment_μB_per_formula_unit": 0.0, "dimensions_of_bonding": 3, "is_polar": false, "nearest_neighbours_Å": {"Fe–F": 1.87, "Ca–F": 2.22}, "neighbours": {"Ca": "7 F at 2.22 to 2.46 Å", "Fe": "6 F at 1.87 to 1.98 Å [FeF₆ octahedron, angles 82 to 98°]", "F1 and F2": "1 Fe at 1.96 to 1.98 Å and 2 Ca at 2.30 to 2.40 Å", "F3 and F5": "1 Fe at 1.87 to 1.88 Å and 1 Ca at 2.22 Å", "F4": "2 Fe at 1.98 Å (148° apart) and 1 Ca at 2.46 Å"}, "shortest_distances_of_other_pairs_Å": {"Ca–Fe": 3.54, "Ca–Ca": 3.8, "Fe–Fe": 3.8}, "lowest_mixture_of_other_formulas": [{"formula": "FeF3", "space_group": "R-3c", "share_of_atoms": 0.571, "formation_energy_eV_per_atom": -2.638, "structure_is_from": "the Materials Project"}, {"formula": "CaF2", "space_group": "Fm-3m", "share_of_atoms": 0.429, "formation_energy_eV_per_atom": -4.259, "structure_is_from": "the Materials Project"}], "energy_above_that_mixture_meV_per_atom": 15}, "measured": ["Measured at an unlisted temperature: a = 5.492 Å, b = 10.076 Å, c = 7.599 Å and β = 110.02° (Graulich et al., Zeitschrift für anorganische und allgemeine Chemie 629, 365, 2003; COD 1534684). The relaxed volume is 0.6% larger. In the measured cell, the relaxed fractional coordinates put every atom within 0.07 Å of its measured place.", "Measured: density 3.22 g/cm³.", "Measured: volume 14.11 Å³/atom (diffraction)."], "notes_on_the_results": {"notes": ["Through its 7 F, Ca shares edges with 2 Ca and 2 Fe, and corners with 4 Fe. Through its 6 F, Fe shares edges with 2 Ca, and corners with 4 Ca and 2 Fe (Fe–F–Fe 148°).", "Another structure of this formula, one from the Materials Project in space group C2/c, lies 2 meV per atom above the crystal, which counts as a tie, and its volume is about 2% larger.", "The relaxed crystal is itself among the listed phases, one from the Materials Project, and the Materials Project or the COD lists a sample in its space group.", "Occupations of the d shells' natural orbitals, out of 1 for each spin, with U = 2.5 eV on Fe: Fe, majority 0.99 × 5 and minority 0.21, 0.18, 0.09, 0.08 × 2.", "The band gap is indirect, from Γ to the zone-boundary point k = (0.5, 0, −0.5). The least direct gap lies at the zone-boundary point k = (0.5, 0, 0). Here k is in the reciprocal axes of the conventional cell."]}, "run_times": {"relaxation_and_ground_state": ["The learned potential PET-OMat, first guess at the structure, which DFT may not use (28 atoms): 7 s on 4 vCPUs (Intel Xeon).", "r²SCAN+U single point, 18 runs (spin-polarised): from 10 s (28 atoms, 24 k-points) to 38 s (28 atoms, 108 k-points) on 16 vCPUs, summing to 5.0 min.", "r²SCAN+U single point (28 atoms, 24 k-points, light settings): 13 s on 4 vCPUs (AMD EPYC).", "r²SCAN+U relaxation, 2 runs (28 atoms, 24 k-points, spin-polarised, 5 steps): 23 to 28 s each on 16 vCPUs (Intel Xeon).", "r²SCAN+U single point with band energies, 2 runs (28 atoms, 108 k-points, spin-polarised): 64 s (bands at 40 k-points) and 1.8 min (bands at 77 k-points) on 16 vCPUs.", "Together these used 2.3 vCPU-hours."]}}